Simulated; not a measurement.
{"formula": "Ni3Ir", "space_group": "C2/m", "property": "relaxed structure and formation energy", "method": {"name": "r²SCAN", "program": "dft", "known_error": "On magnetic metals in our tests, it missed measured formation enthalpies by 0.08 eV per atom and volumes by 2% on average. Its competing phases and elements may have used one too. Put on one zero, their energies agreed within 0.13 meV per atom in nine of ten, but about one magnetic run in fifty ended in another state."}, "notes": ["A learned potential took the relaxation's first steps, and DFT finished it. No distortion of lower symmetry was looked for, except any that an order of spins or orbitals brings, so the crystal may be unstable against one.", "The values with spin–orbit coupling rest on a further run, with no atom moved and the spins started along c. All the others leave it out.", "The hull is built from a list of measured and predicted phases of these elements, in the same method. Most of those were relaxed by a learned potential and then loosely by DFT, which in a few left the potential's cell as it was.", "In our tests the cohesive energies of 22 transition metals missed by 0.4 eV per atom on average, and a compound carries its elements' errors in proportion.", "The states at the Fermi level are averaged over about 0.1 eV.", "A label such as Ni1 counts that element's sites, in the structure's order.", "The formation energy is relative to ferromagnetic fcc Ni and fcc Ir.", "r²SCAN can give a metal moments that are too large, or that the real one lacks, and can choose the wrong order."], "values": {"formation_energy_eV_per_atom": 0.01, "energy_above_hull_meV_per_atom": 20, "cohesive_energy_eV_per_atom": 5.26, "band_gap_eV": 0.0, "states_at_fermi_level_per_eV_per_atom": 1.02, "unenhanced_sommerfeld_coefficient_mJ_per_K2_per_mol_of_atoms": 2.4, "density_g_per_cm3": 13.12, "volume_Å3_per_atom": 11.65, "magnetic_order": "ferromagnetic", "kind_of_order_is_decided_in_this_method": true, "net_moment_μB_per_formula_unit": 2.75, "formation_energy_with_spin_orbit_eV_per_atom": 0.001, "band_gap_with_spin_orbit_eV": 0.0, "states_at_fermi_level_with_spin_orbit_per_eV_per_atom": 1.02, "dimensions_of_bonding": 3, "is_polar": false, "nearest_neighbours_Å": {"Ni–Ni": 2.5, "Ni–Ir": 2.53}, "neighbours": {"Ni1": "8 Ni (4 at 2.53, 2 at 2.54 and 2 at 2.58 Å) and 4 Ir at 2.53 Å [cuboctahedron]", "Ni2": "9 Ni at 2.50 to 2.58 Å and 3 Ir at 2.55 Å [cuboctahedron]", "Ir": "10 Ni (4 at 2.53 and 6 at 2.55 Å) and 2 Ir at 2.58 Å [cuboctahedron]"}, "lowest_mixture_of_other_formulas": [{"formula": "NiIr", "space_group": "I4_1/amd", "share_of_atoms": 0.5, "formation_energy_eV_per_atom": -0.021, "structure_is_from": "Alexandria"}, {"formula": "Ni", "share_of_atoms": 0.5}], "energy_above_that_mixture_meV_per_atom": 20}, "structure": {"cell": {"a": 8.431, "b": 2.576, "c": 4.366, "beta": 100.57}, "sites": [["Ni", "2a", 0, 0, 0], ["Ni", "4i", 0.251, 0, 0.7544], ["Ir", "2d", 0, 0.5, 0.5]], "relaxed_in": "r²SCAN", "before_relaxation": {"source": "a calculated one from the Alexandria database", "space_group": "C2/m", "cell": {"a": 8.497, "b": 2.606, "c": 4.404, "beta": 100.7}, "sites": [["Ni", "2a", 0, 0, 0], ["Ni", "4i", 0.2504, 0, 0.7524], ["Ir", "2d", 0, 0.5, 0.5]]}}, "notes_on_the_results": {"notes": ["Another structure of this formula, one from Alexandria in space group Pnma, lies 6 meV per atom below the crystal. That structure has a formation energy of 0.004 eV per atom and 11.7 Å³ per atom, and is listed with 16 atoms in its primitive cell. On its own mesh of k-points, that structure's gap is zero in r²SCAN."]}, "run_times": {"relaxation_and_ground_state": ["The learned potential PET-OMat, first guess at the structure, which DFT may not use (4 atoms): 10 s on 4 vCPUs (AMD EPYC).", "r²SCAN single point, 4 runs (4 atoms): from 9 s (972 k-points, light settings) to 21 s (1,024 k-points, spin-polarised, light settings) on 4 vCPUs (AMD EPYC), summing to 59 s.", "r²SCAN single point, 10 runs (8 atoms, spin-polarised): from 8 s (486 k-points, light settings) to 27 s (990 k-points) on 16 vCPUs (AMD EPYC), summing to 2.3 min.", "r²SCAN relaxation, 3 runs (spin-polarised): from 13 s (4 atoms, 900 k-points, 6 steps) to 50 s (4 atoms, 5,184 k-points, 5 steps) on 16 vCPUs (AMD EPYC), summing to 83 s.", "r²SCAN single point, 3 runs (4 atoms, 972 k-points, spin-polarised, light settings): 43 to 67 s each on 4 vCPUs (AMD EPYC), summing to 2.9 min.", "r²SCAN single point (4 atoms, 972 k-points, spin-polarised, light settings): 92 s on 16 vCPUs (AMD EPYC).", "r²SCAN single point with band energies, 2 runs (4 atoms, 5,184 k-points, bands at 676 k-points, spin-polarised): 29 to 36 s each on 16 vCPUs (AMD EPYC).", "r²SCAN single point with density of states (4 atoms, 3,430 k-points, spin-polarised): 25 s on 16 vCPUs (AMD EPYC).", "r²SCAN+SOC single point with density of states (4 atoms, 3,430 k-points): 4.6 min on 16 vCPUs (AMD EPYC).", "Together these used 3.3 vCPU-hours."]}}